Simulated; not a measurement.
{"formula": "La3RuAl3Ge2", "space_group": "P-62m", "property": "Bader charges", "method": {"name": "r²SCAN, with Bader's analysis of the density", "program": "our DFT code", "known_error": "In our tests on over 100 crystals, our DFT code's and VASP's mean charges of an element differed by 0.01 e in the median, and by about 0.3 e at most, in perchlorates, where our DFT code's match a calculation with all the electrons."}, "notes": ["A Bader charge is not an oxidation state: in a salt it's usually smaller, and in an alloy it also counts how the atoms share the space.", "Our own script averages the atoms' charges, and gives any maximum of the density on a bond between two like atoms of a non-metal or metalloid to those atoms.", "Electrons between the atoms, as in an electride, count as an atom's unless the density has a maximum there."], "structure": {"cell": {"a": 7.273, "c": 4.434}, "sites": [["La", "3f", 0.4071, 0, 0], ["Ru", "1a", 0, 0, 0], ["Al", "3g", 0.7832, 0, 0.5], ["Ge", "2d", "1/3", "2/3", 0.5]], "relaxed_in": "r²SCAN", "starting_structure": "a calculated one from the Alexandria database"}, "values": {"mean_charges_e": {"La": 1.37, "Ru": -2.64, "Al": 0.67, "Ge": -1.74}, "mean_basin_volumes_Å3": {"La": 22.4, "Ru": 30.3, "Al": 15.4, "Ge": 29.6}}, "ground_state": {"method": "r²SCAN", "program": "our DFT code", "energy_above_hull_meV_per_atom": 72, "magnetic_order": "none"}, "run_times": {"this_property": ["Our DFT code, r²SCAN single point with Bader charges (9 atoms, 539 k-points): 36 s on 4 vCPUs (AMD EPYC)."]}}